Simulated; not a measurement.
{"title": "C in place of N, by its depth in GaN(10-10), strained by +3.0% in its plane", "sort": "surface segregation", "process": "epitaxy on GaN from the vapour, or its doping, pretreatment or contamination", "equation": "C (deep) + N (shallow) → C (shallow) + N (deep)", "surface": "GaN(10-10), strained by +3.0% in its plane: the unreconstructed m-plane. It is clean.", "series": [{"series": "surface segregation, as the strain changes (dopant: C; its sublattice: anion sites; crystal: GaN; face: (10-10); cover: none)", "what_changes": "the strain", "here": "strained by +3.0% in its plane"}, {"series": "surface segregation, as the dopant changes (its sublattice: anion sites; crystal: GaN; face: (10-10); cover: none; strain: strained by +3.0% in its plane)", "what_changes": "the dopant", "here": "C"}], "method": {"slab": "The slab has 10 atomic layers, and was built, before its strain, at the bulk's r²SCAN+rVV10 lattice constants. Its lowest two layers are held, as is the underside's ending of H. The top's reconstruction and cover were chosen, and weren't tested against others. The dopant was relaxed from the lattice's sites. No other form, such as an interstitial, was searched for. For this record DFT relaxed all but the 48 held atoms of the slab's 176 (Ga₈₀CH₁₆N₇₉), in a periodic cell of 13.09 by 10.66 Å at 90° (1.40 nm²) that is 25 Å high.", "dft": "Plane-wave PAW DFT in our DFT code, with a cutoff of 510 eV (around which the plane waves fade out), a 2×2 mesh of k-points shifted from Γ by 0.5 and 0.5 of a step, Gaussian smearing of 0.02 eV and a dipole correction. Structures were converged on r²SCAN+rVV10's own forces, to 0.03 eV/Å unless a doubt says otherwise, by our optimiser, in which a learned potential only chooses the next point. Each energy is then a single point with a search for lower electronic states, magnetic ones included. The values in HSE06-D3(BJ), rev-vdW-DF2, RPBE and ωB97M-V are such single points on r²SCAN+rVV10's structures, and not those methods' own minima or saddles. RPBE has no dispersion term, so can put a state that dispersion binds, as it does a large adsorbed molecule, far too high.", "search": "Each slab was relaxed by DFT from the built lattice, with no search for rebuilt forms, so a lower form may exist."}, "known_errors": ["This sort of step missed our check against measurements. Against 6 measured segregation enthalpies on Si(001) and Ge(001), r²SCAN+rVV10 was off by 0.29 eV on average (53% of their mean size), and too low in 4. On the same structures the error was 0.30 eV (53%) in HSE06-D3(BJ), 0.26 eV (47%) in rev-vdW-DF2, 0.28 eV (51%) in RPBE. Of 9 differences over 0.3 eV between those cases, r²SCAN+rVV10 had the right sign in 8, and was off by 0.39 eV (72%) on average. The references are all one laboratory's, from growth that may not have reached equilibrium, and no compound was checked.", "On our structures, mostly of non-metals, VASP's single points repeated 133 of r²SCAN+rVV10's barriers to 0.008 eV on average (1% of their mean size), and 159 reaction energies to 0.012 eV (1%). A finer k-mesh moved such values by under 0.01 eV on average (under 1%), and by 0.17 eV at most.", "Segregation energies can depend more on the k-mesh than that average, where the dopant gives a carrier. A dopant can also give its carrier to the surface's own states, and its energy then needn't have levelled off by the deep reference's layer.", "Energies are electronic ones, extrapolated to no smearing, with no zero-point, thermal or entropy terms and no spin–orbit coupling. They hold for this slab and coverage, and the slab's size wasn't varied for this case."], "values": [{"quantity": "segregation energy to the top atomic layer", "definition": "The neutral slab's energy with the C atom there, less that with it in the sixth atomic layer, so it's negative where the shallower site is favoured. There is one C atom to 140 Å² of the face, so neither state is the dilute bulk's.", "eV": {"r²SCAN+rVV10": -0.75, "HSE06-D3(BJ)": -0.88, "rev-vdW-DF2": -0.56, "RPBE": -0.61}, "agreement": "The slab's 3 methods with dispersion agree on the sign, and span 0.32 eV, or 43% of r²SCAN+rVV10's value. RPBE, without dispersion, has the same sign as r²SCAN+rVV10."}, {"quantity": "segregation energy to the second atomic layer", "definition": "As for the value before, at this site.", "eV": {"r²SCAN+rVV10": -0.56, "HSE06-D3(BJ)": -0.65, "rev-vdW-DF2": -0.47, "RPBE": -0.51}, "agreement": "The slab's 3 methods with dispersion agree on the sign, and span 0.18 eV, or 32% of r²SCAN+rVV10's value. RPBE, without dispersion, has the same sign as r²SCAN+rVV10."}, {"quantity": "segregation energy to the third atomic layer", "definition": "As for the value before, at this site.", "eV": {"r²SCAN+rVV10": -0.41, "HSE06-D3(BJ)": -0.45, "rev-vdW-DF2": -0.37, "RPBE": -0.39}, "agreement": "The slab's 3 methods with dispersion agree on the sign, and span 0.08 eV, or 20% of r²SCAN+rVV10's value. RPBE, without dispersion, has the same sign as r²SCAN+rVV10."}, {"quantity": "segregation energy to the fourth atomic layer", "definition": "As for the value before, at this site.", "eV": {"r²SCAN+rVV10": -0.06, "HSE06-D3(BJ)": 0.12, "rev-vdW-DF2": -0.16, "RPBE": -0.17}, "agreement": "The slab's 3 methods with dispersion disagree on the sign, and span 0.28 eV. RPBE, without dispersion, has the same sign as r²SCAN+rVV10."}], "states": {"about": "All of these are r²SCAN+rVV10's, unless a key names another method. An atom's number is its place in the cell, and a bonded neighbour is any atom within about 1.3 times the sum of the covalent radii, which at a saddle can be a mere contact. Atoms' moments are Hirshfeld's. A slab's gap and edges are those of the whole thin slab at its k-points, surface states and underside included, so they aren't the material's own. Those points omit Γ, so they can overstate even the slab's gap, and serve only to compare states. The dipole is the whole cell's, and is positive where its positive end is on top.", "each": [{"state": "C in the top atomic layer", "formula": "Ga₈₀CH₁₆N₇₉", "forms_relaxed_by_dft": 1, "bonded_neighbours_Å": {"C6": "Ga2 1.91, Ga26 1.95, Ga27 1.95"}, "bader_charges_e": {"C6": -1.25}, "moments_muB": {"cell": 1.0, "C6": 0.68}, "gap_eV": {"r²SCAN+rVV10": 1.81, "HSE06-D3(BJ)": 2.6}, "band_edges_from_the_vacuum_eV": {"r²SCAN+rVV10": {"highest_filled": -5.64, "lowest_empty": -3.83}, "HSE06-D3(BJ)": {"highest_filled": -6.01, "lowest_empty": -3.41}}, "dipole_e_Å": 0.24, "positions_Å": "Ga2 4.91 2.72 18.96; C6 4.91 4.62 19.13; Ga26 3.22 5.31 18.42; Ga27 6.60 5.31 18.42"}, {"state": "C in the second atomic layer", "formula": "Ga₈₀CH₁₆N₇₉", "forms_relaxed_by_dft": 1, "bonded_neighbours_Å": {"C22": "Ga2 1.89, Ga1 1.93, Ga18 1.97, Ga34 2.05"}, "bader_charges_e": {"C22": -1.57}, "moments_muB": {"cell": 1.0, "N6": 0.69}, "gap_eV": {"r²SCAN+rVV10": 0.38, "HSE06-D3(BJ)": 1.22}, "band_edges_from_the_vacuum_eV": {"r²SCAN+rVV10": {"highest_filled": -5.58, "lowest_empty": -5.21}, "HSE06-D3(BJ)": {"highest_filled": -5.94, "lowest_empty": -4.73}}, "dipole_e_Å": 0.27, "positions_Å": "Ga1 1.63 2.83 18.96; Ga2 4.90 2.71 18.91; Ga18 3.26 -0.04 18.43; C22 3.25 1.93 18.43; Ga34 3.27 2.64 16.51"}, {"state": "C in the third atomic layer", "formula": "Ga₈₀CH₁₆N₇₉", "forms_relaxed_by_dft": 1, "bonded_neighbours_Å": {"C38": "Ga58 1.97, Ga57 1.97, Ga34 1.98, Ga26 2.13"}, "bader_charges_e": {"C38": -1.45}, "moments_muB": {"cell": 1.0, "C38": 0.38, "N6": 0.15, "N5": 0.15}, "gap_eV": {"r²SCAN+rVV10": 0.99, "HSE06-D3(BJ)": 1.63}, "band_edges_from_the_vacuum_eV": {"r²SCAN+rVV10": {"highest_filled": -5.67, "lowest_empty": -4.68}, "HSE06-D3(BJ)": {"highest_filled": -5.99, "lowest_empty": -4.36}}, "dipole_e_Å": 0.29, "positions_Å": "Ga26 3.27 5.34 18.45; Ga34 3.27 2.64 16.42; C38 3.27 4.63 16.44; Ga57 1.61 5.32 15.64; Ga58 4.93 5.32 15.64"}, {"state": "C in the fourth atomic layer", "formula": "Ga₈₀CH₁₆N₇₉", "forms_relaxed_by_dft": 1, "bonded_neighbours_Å": {"C54": "Ga35 1.94, Ga34 1.94, Ga66 1.97, Ga50 1.98"}, "bader_charges_e": {"C54": -1.63}, "moments_muB": {"cell": 1.0, "N6": 0.18}, "gap_eV": {"r²SCAN+rVV10": 0.03, "HSE06-D3(BJ)": 0.26}, "band_edges_from_the_vacuum_eV": {"HSE06-D3(BJ)": {"highest_filled": -5.81, "lowest_empty": -5.55}}, "dipole_e_Å": 0.34, "positions_Å": "Ga34 3.27 2.67 16.43; Ga35 6.54 2.67 16.43; Ga50 4.91 0.00 15.62; C54 4.91 1.98 15.65; Ga66 4.91 2.65 13.80"}, {"state": "C in the sixth atomic layer", "formula": "Ga₈₀CH₁₆N₇₉", "forms_relaxed_by_dft": 1, "bonded_neighbours_Å": {"C86": "Ga82 1.99, Ga66 1.99, Ga65 1.99, Ga98 2.04"}, "bader_charges_e": {"C86": -1.46}, "moments_muB": {"cell": 1.0, "C86": 0.38}, "gap_eV": {"r²SCAN+rVV10": 0.28, "HSE06-D3(BJ)": 0.93}, "band_edges_from_the_vacuum_eV": {"r²SCAN+rVV10": {"highest_filled": -5.76, "lowest_empty": -5.48}, "HSE06-D3(BJ)": {"highest_filled": -6.15, "lowest_empty": -5.22}}, "dipole_e_Å": 0.14, "positions_Å": "Ga65 1.59 2.66 13.74; Ga66 4.95 2.66 13.74; Ga82 3.27 -0.05 12.93; C86 3.27 1.94 12.94; Ga98 3.27 2.71 11.06"}]}, "run_times": ["r²SCAN+rVV10 relaxation in our DFT code, with the learned potential PET-MAD choosing the steps, 5 runs (176 atoms): 492 to 1,116 s each on 32 vCPUs (AMD EPYC, Intel Xeon).", "r²SCAN+rVV10 single point in our DFT code, with a search for lower electronic states, 5 runs (176 atoms): 136 to 257 s each on 32 vCPUs (AMD EPYC, Intel Xeon).", "rev-vdW-DF2 single point in our DFT code, with a search for lower electronic states, 5 runs (176 atoms): 157 to 244 s each on 32 vCPUs (AMD EPYC).", "RPBE single point in our DFT code, with a search for lower electronic states, 5 runs (176 atoms): 141 to 224 s each on 32 vCPUs (AMD EPYC, Intel Xeon).", "HSE06-D3(BJ) single point in our DFT code, with a search for lower electronic states, 5 runs (176 atoms): 32 to 49 s each on one H200.", "ωB97M-V single point in our DFT code, with a search for lower electronic states (176 atoms): 98 s on one H200."]}